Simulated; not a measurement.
{"formula": "PaSc3Ru3", "space_group": "R3m", "property": "orbital make-up of the electronic states", "method": {"name": "r²SCAN, with Löwdin's projections of the states", "program": "our DFT code", "known_error": "In our tests on 61 crystals, our DFT code and VASP agreed within 0.05 eV on a centre and 1 point on a share nine times in ten, but another choice of orbitals often changes a share by 10 to 60% of itself, and typically moves a centre by 0.1 eV, or by 0.3 for an early metal's d and 0.7 for a metal's p."}, "notes": ["Our DFT code projects the states on free atoms' orbitals, made orthogonal by Löwdin's method, and our own script averages over energy, so counts and shares are approximate.", "A shell's centre is the mean energy of the middle 80% of its filled states, over all its element's atoms, and its marks are the means around their 10% and 90% points. Its count includes its share of the bonds, so a formally empty shell has one too.", "Energies are from the Fermi level, and states are counted down to −12 eV, or −17 for Pa 6d and Sc 3d. A shell may have gaps between its marks, so its centre is a mean and needn't be a level. Weight in a distant band can pull a mark far out, and the centre too.", "In reality the 5f states of Pa are much changed by spin–orbit coupling and by correlation, which are left out, so their figures are only a rough guide.", "Densities of states are of both spins, and are converged to about 5%, except beside narrow peaks and in dips. Those at the Fermi level are averaged over about 0.1 eV, so beside a steep edge they take in its tail.", "The rest of the states lies in shells that aren't named, such as most elements' outer s, or in no orbital, as between the atoms. Most metals' empty p shells aren't projected on, so their neighbours' counts and shares take in part of that weight.", "The d shells of Pa and Sc are wide enough to take in part of the neighbours' states, so their weight in the filled states and at the Fermi level can be too high.", "The remaining notes are on the crystal's structure and ground state.", "Few compounds of Pa have been made, so a missing competing phase is likelier than usual.", "DFT can miss strong correlation in the 5f bands of protactinium, so the real states at the Fermi level may be quite different."], "values": {"filled_shells": {"Pa 6d": {"electrons_per_atom": 3.4, "centre_eV": -3.25, "lower_mark_eV": -4.4, "upper_mark_eV": -1.0}, "Pa 5f": {"electrons_per_atom": 1.8, "centre_eV": -2.32, "lower_mark_eV": -3.5, "upper_mark_eV": -0.7}, "Sc 3d": {"electrons_per_atom": 1.7, "centre_eV": -2.29, "lower_mark_eV": -3.9, "upper_mark_eV": -0.5}, "Ru 4d": {"electrons_per_atom": 7.4, "centre_eV": -2.85, "lower_mark_eV": -4.1, "upper_mark_eV": -1.5}}, "states_at_the_fermi_level_per_eV_per_atom": 0.41, "mean_states_per_eV_per_atom_in_ranges_from_the_fermi_level": {"−1.5 to 0 eV": 0.53, "−0.3 to 0 eV": 0.26, "0 to 0.3 eV": 0.76, "0 to 1.5 eV": 1.51}, "shares_at_the_fermi_level_percent": {"Sc 3d": 42, "Ru 4d": 21, "Pa 5f": 13, "Pa 6d": 9, "the rest": 15}, "states_at_the_fermi_level_per_eV_per_atom_of_its_element": {"Pa 6d": 0.24, "Pa 5f": 0.38, "Sc 3d": 0.4, "Ru 4d": 0.2}}, "structure": {"cell": {"a": 9.021, "c": 5.682}, "sites": [["Pa", "3a", 0, 0, 0], ["Sc", "9b", 0.1341, 0.8659, 0.4753], ["Ru", "9b", 0.1579, 0.8421, 0.9551]], "relaxed_in": "r²SCAN", "starting_structure": "a calculated one from the Alexandria database"}, "ground_state": {"method": "r²SCAN", "program": "our DFT code", "energy_above_hull_meV_per_atom": 0, "magnetic_order": "none"}, "notes_on_the_results": {"notes": ["Within 1.5 eV of the Fermi level the density of states, per eV and atom and averaged over about 0.1 eV, is highest (2.25) at +0.95 eV. Within 1.5 eV of the Fermi level it is lowest (0.23) at −0.20 eV."]}, "run_times": {"this_property": ["Our DFT code, r²SCAN single point with density of states (7 atoms, 8×8×8 k-mesh, 14×14×14 k-mesh for the density of states): 32 s on 16 vCPUs (Intel Xeon)."]}}